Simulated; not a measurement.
{"formula": "Rb3CaGe2Cl9", "space_group": "P-3m1", "property": "electric field gradients and quadrupole couplings", "method": {"name": "r²SCAN+rVV10", "program": "dft", "known_error": "In our tests on 74 crystals, 83 quadrupole couplings of various elements lay typically 10% from the measured ones, and within 25% four times in five, though small ones can be far off."}, "notes": ["The gradients are for atoms at rest. Vzz is the tensor's principal value of largest size. A coupling is the size of eQVzz/h, for the isotope's tabulated quadrupole moment Q (Stone, IAEA, INDC(NDS)-0833, 2021). A site's number counts its element's sites in the structure's order.", "The remaining notes are on the crystal's structure and ground state.", "The gap of a halide in r²SCAN+rVV10 is typically 25 to 35% too narrow, by our tests."], "structure": {"cell": {"a": 7.425, "c": 9.098}, "sites": [["Rb", "1a", 0, 0, 0], ["Rb", "2d", "1/3", "2/3", 0.33], ["Ca", "1b", 0, 0, 0.5], ["Ge", "2d", "1/3", "2/3", 0.8378], ["Cl", "3e", 0.5, 0, 0], ["Cl", "6i", 0.1688, 0.8312, 0.6698]], "relaxed_in": "r²SCAN+rVV10", "starting_structure": "a calculated one from the Alexandria database"}, "values": {"sites": {"Rb1": {"Vzz_1e21_V_per_m2": 0.047, "asymmetry": 0.0, "isotope": "87Rb", "quadrupole_coupling_size_MHz": 0.151, "highest_NQR_line_MHz": 0.075}, "Rb2": {"Vzz_1e21_V_per_m2": -0.011, "asymmetry": 0.0, "isotope": "87Rb", "quadrupole_coupling_size_MHz": 0.036, "highest_NQR_line_MHz": 0.018}, "Ca": {"Vzz_1e21_V_per_m2": -0.054, "asymmetry": 0.0, "isotope": "43Ca", "quadrupole_coupling_size_MHz": 0.054, "highest_NQR_line_MHz": 0.011}, "Ge": {"Vzz_1e21_V_per_m2": 0.122, "asymmetry": 0.0, "isotope": "73Ge", "quadrupole_coupling_size_MHz": 0.579, "highest_NQR_line_MHz": 0.096}, "Cl1": {"Vzz_1e21_V_per_m2": 12.2, "asymmetry": 0.01, "Vzz_axis": "towards a neighbouring Ge", "isotope": "35Cl", "quadrupole_coupling_size_MHz": 24.0, "highest_NQR_line_MHz": 12.0}, "Cl2": {"Vzz_1e21_V_per_m2": 7.19, "asymmetry": 0.01, "Vzz_axis": "along its bonds to Ca and Ge", "isotope": "35Cl", "quadrupole_coupling_size_MHz": 14.2, "highest_NQR_line_MHz": 7.1}}}, "ground_state": {"method": "r²SCAN+rVV10", "program": "dft", "energy_above_hull_meV_per_atom": 55, "magnetic_order": "none"}, "notes_on_the_results": {"notes": ["By Löwdin's projections, Cl1's p orbital along the axis of Vzz holds 1.64 electrons, and the two across it 1.93 each on average; Cl2's p orbital along the axis of Vzz holds 1.73 electrons, and the two across it 1.92 each on average. These counts move charge from anions to cations, so they compare only between sites with like neighbours, and to about 0.03 electron. In our tests such counts followed large changes of a gradient, but not always those of about 10%."]}, "run_times": {"this_property": ["r²SCAN+rVV10 single point with electric field gradients (15 atoms, 100 k-points): 11 s on 4 vCPUs (AMD EPYC).", "r²SCAN+rVV10 single point (15 atoms, 100 k-points): 13 s on 4 vCPUs (AMD EPYC).", "Together these used 96 vCPU-seconds."]}}